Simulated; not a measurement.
{"formula": "Li(O2)4", "space_group": "R-3m", "property": "surface energy and work function", "of": {"face": "(0 1 -1 2)", "terminations": ["half a plane of O, with half a plane of O at 0.81 Å and 2 O at 1.88 Å beneath it as cut", "half a plane of O, with half a plane of O at 0.81 Å and 2 O at 1.88 Å beneath it as cut"]}, "method": {"name": "r²SCAN on a slab", "program": "dft", "known_error": "In our r²SCAN tests on four faces of Fe and Ni, work functions were 0.25 to 1.0 eV too low, and Fe's mean surface energy matched measurement; other magnets' are untested."}, "notes": ["The surface stress is rough: in our test on one face of a metal, it went from 0.8 to 1.9 N/m with the mesh and the thickness.", "The moments are sizes, for each element's outermost atoms, however deep those lie. Each is within a sphere whose radius is about 0.4 of its atom's shortest bond, so a change in that bond at the face changes the value by that alone.", "The cut isn't flat, but goes round some atoms.", "The cut breaks 6.9 Li–O (2.10 Å) bonds per nm², for the two new faces together.", "The slab's two sides end in the same planes, but their atoms may lie differently, so its energy and stress are their means, and any pair of numbers has one for each.", "The slab is bare and stoichiometric. A learned potential (PET-OMat) chose its cut and starting positions, from which r²SCAN relaxed it, with its middle held. A reconstruction may have been missed, and no other thickness was tried.", "The remaining notes are on the crystal's structure and ground state.", "r²SCAN can give a metal moments that are too large, or that the real one lacks, and can choose the wrong order."], "caution": "Some of these results are doubtful; see the notes after them.", "values": {"mean_surface_energy_J_per_m2": 0.23, "work_function_eV": [5.24, 4.72], "mean_tensile_surface_stress_averaged_over_directions_N_per_m": 0.3, "outer_atoms_move_out_from_slab_middle_A": [{"O": -0.15}, {"O": 0.1}], "moment_within_spheres_of_topmost_atoms_μB": [{"O": 0.58}, {"O": 0.57}], "their_moment_within_spheres_in_the_crystal_μB": [{"O": 0.49}, {"O": 0.49}]}, "structure": {"cell": {"a": 5.764, "c": 11.387}, "sites": [["Li", "3a", 0, 0, 0], ["O", "6c", 0, 0, 0.4472], ["O", "18h", 0.1661, 0.8339, 0.7789]], "relaxed_in": "r²SCAN", "starting_structure": "a calculated one from the Alexandria database", "slab": {"atoms": 27, "thickness_A": 11.3, "surface_cell": {"a": 5.05, "b": 5.76, "gamma": 90.0}}}, "ground_state": {"method": "r²SCAN", "program": "dft", "energy_above_hull_meV_per_atom": 56, "magnetic_order": "ferrimagnetic", "kind_of_order_is_decided_in_this_method": false}, "notes_on_the_results": {"notes": ["Relaxing moves O atoms by up to 3.2 Å, so the values are of a face that has rearranged, and may no longer end as it was cut.", "The slab was started in the crystal's magnetic order, and no other was tried, but the spins of some O atoms near a face turned over.", "The atoms of so soft a crystal can stay where the learned potential left them, with forces under the limit, so the outer atoms' moves are unsure.", "The remaining notes are on the crystal's structure and ground state.", "The crystal's relaxation began in space group P1 with 9 atoms in the primitive cell, and ended within 0.03 Å of the higher symmetry of space group R-3m.", "The magnetic order is undecided, since the lowest states are too close to rank with confidence.", "The crystal's O₂ or O₃ groups have unpaired electrons, which r²SCAN spreads into a band. The superoxides of K, Rb and Cs are really insulators (Kováčik et al., 2012, arXiv:1206.1423), and this crystal may well be one too."]}, "run_times": {"this_property": ["The learned potential PET-OMat, first guess at the structure, which DFT may not use (9 atoms): 15 s on 4 vCPUs (Intel Xeon).", "The learned potential PET-OMat, screening and relaxations of candidate slabs, 3 runs (at most 96 atoms): from 94 s (1 face) to 12 min (12 faces) on 16 vCPUs (AMD EPYC), summing to 19 min.", "r²SCAN relaxation in a fixed cell, 5 runs (spin-polarised, cell with vacuum): from 1.8 min (36 atoms, 40 k-points, 10 steps) to 11 min (36 atoms, 40 k-points, 22 steps) on 16 vCPUs, summing to 39 min.", "r²SCAN single point, 8 runs (spin-polarised): from 58 s (27 atoms, 110 k-points, cell with vacuum) to 12 min (45 atoms, 70 k-points, cell with vacuum) on 16 vCPUs, summing to 24 min.", "Together these used 22 vCPU-hours.", "These runs were for 5 cuts of its faces together."]}}